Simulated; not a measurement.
{"formula": "Tl4Ce3InS8", "space_group": "R-3m", "property": "magnetic ground state among collinear orders", "method": {"name": "r²SCAN+rVV10", "program": "dft", "known_error": "On compounds of Ce, Yb and the actinides in our tests, it told rightly whether a magnet has a net moment or is an antiferromagnet in 29 of 41, and gave moments to 30 of 43 that have no magnetic order. Its competing phases and elements may have used any of our builds. Put on one zero, their energies agreed within 0.13 meV per atom in nine of ten, but about one magnetic run in fifty ended in another state."}, "notes": ["The moments are spins alone, and a site's is that within a sphere whose radius is about 0.4 of its atom's shortest bond.", "The values with spin–orbit coupling rest on a further run, with no atom moved and the spins started along c. All the others leave it out. A small change in Ce's spin doesn't show that the coupling matters little.", "The polarisation is averaged over about 0.1 eV.", "r²SCAN leaves the 4f electron of trivalent Ce at the Fermi level, which can make an insulator a metal. A partly filled 4f shell has several states in r²SCAN, and a calculation can end in one that is up to 0.1 eV per atom above the lowest.", "r²SCAN+rVV10 can give a metal moments that are too large, or that the real one lacks, and can choose the wrong order.", "The moment on Ce is the spin alone, without the orbital moment, which opposes the spin and is usually larger."], "caution": "Some of these results are doubtful; see the notes after them.", "structure": {"cell": {"a": 8.216, "c": 22.241}, "sites": [["Tl", "3a", 0, 0, 0], ["Tl", "9e", 0.5, 0, 0], ["Ce", "9d", 0.5, 0, 0.5], ["In", "3b", 0, 0, 0.5], ["S", "6c", 0, 0, 0.2359], ["S", "18h", 0.1736, 0.8264, 0.0992]], "relaxed_in": "r²SCAN+rVV10", "starting_structure": "a calculated one from the Alexandria database"}, "values": {"magnetic_order": "ferrimagnetic", "kind_of_order_is_decided_in_this_method": false, "net_moment_μB_per_formula_unit": 0.96, "magnetisation_T": 0.026, "site_moments_μB": {"Ce": [0.94, -0.95]}, "spin_polarisation_at_fermi_level_percent": 24, "with_spin_orbit": {"sizes_of_spin_moments_μB": {"Ce": 0.93}, "net_spin_moment_μB_per_formula_unit": 0.97}, "without_it_on_the_same_k_points": {"sizes_of_spin_moments_μB": {"Ce": 0.95}, "net_spin_moment_μB_per_formula_unit": 0.97}, "list_of_orders": [{"order": "the ground state's order (spins opposed in 2/3 of the Ce–Ce pairs at 4.11 Å, 2/3 at 7.11 Å and 2/3 at 7.78 Å)", "energy_meV_per_magnetic_atom": -121}, {"order": "spins opposed in 2/3 of the Ce–Ce pairs at 4.11 Å, 1/3 at 7.11 Å and 1/3 at 7.78 Å", "energy_meV_per_magnetic_atom": -29}, {"order": "parallel spins", "energy_meV_per_magnetic_atom": 0}, {"order": "spins opposed in none of the Ce–Ce pairs at 4.11 Å, none at 7.11 Å and all at 7.78 Å", "energy_meV_per_magnetic_atom": 46}]}, "ground_state": {"method": "r²SCAN+rVV10", "program": "dft", "energy_above_hull_meV_per_atom": 37}, "notes_on_the_results": {"notes": ["By their coarse meshes of k-points, the list's energies can be several meV off.", "The magnetic order is undecided, since the states that were compared may fill their orbitals differently. The values are for the one that ends lowest. Spins are opposed in 2/3 of the Ce–Ce pairs at 4.11 Å.", "This is the lowest state found from five collinear starts. The list's distances and energies, per Ce, are from rougher runs with fewer k-points, on the structure relaxed from parallel spins. With the two compared states relaxed and with the full k-points, this state lies 74 meV per Ce below parallel spins. The list leaves out the state without moments, which lies at +369.", "In our runs on such 4f spins, the parallel order and the best opposed one mostly lie within a few meV, so a difference this large probably comes from another filling of the 4f orbitals. So the order is in doubt."]}}